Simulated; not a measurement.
{"formula": "Ag5AuF4", "space_group": "Cm", "property": "effective masses", "method": {"name": "r²SCAN without spin–orbit coupling or phonons, as the bare bands' conductivity masses, averaged over each edge's carriers at 300 K", "program": "The DFT code and BoltzTraP2 26.3.1", "known_error": "We have no test on bands as narrow as its holes', whose masses depend strongly on the functional, and whose real carriers often hop as small polarons, while in our tests the electrons' masses of 12 semiconductors were 8% off HSE06's."}, "notes": ["A carrier's mass is the harmonic mean over directions.", "The distance to the next band is the least at one k-point, among the states within 0.1 eV of the edge.", "Spin–orbit coupling on its heavy atoms can change the masses markedly.", "Coordinates of k are in the reciprocal axes of the conventional cell.", "The remaining notes are on the crystal's structure and ground state.", "r²SCAN puts Cu's and Ag's filled d levels too high, so such a compound's gap is typically 1 to 2 eV too narrow, and can close."], "caution": "Some of these results are doubtful; see the notes after them.", "values": {"electron_mass_mₑ": 0.6, "electron_masses_by_direction_mₑ": {"at 15° from c": 0.27, "at 15° from the normal to the bc plane": 0.83, "along b": 6.9}, "electron_density_of_states_mass_mₑ": 2.2, "effective_density_of_conduction_states_at_300_K_per_cm3": 8e+19, "conduction_bottom_at": "zone-boundary point k = (0.5, 0.5, −0.5)", "distance_to_the_next_conduction_band_eV": 1.84, "hole_mass_mₑ": 3.7, "hole_masses_by_direction_mₑ": {"at 2° from a": 1.4, "along b": 22, "at 2° from the normal to the ab plane": 22}, "hole_density_of_states_mass_mₑ": 10, "effective_density_of_valence_states_at_300_K_per_cm3": 8.2e+20, "valence_top_at": "near k = (0.57, 0.02, −0.23)", "distance_to_the_next_valence_band_eV": 0.28}, "structure": {"cell": {"a": 6.188, "b": 10.458, "c": 5.45, "beta": 113.61}, "sites": [["Ag", "2a", 0, 0, 0], ["Ag", "4b", 0.0274, 0.1349, 0.4536], ["Ag", "4b", 0.1131, 0.3658, 0.9967], ["Au", "2a", 0.6495, 0, 0.4417], ["F", "4b", 0.2151, 0.1606, 0.9241], ["F", "4b", 0.4183, 0.1554, 0.5295]], "relaxed_in": "r²SCAN", "starting_structure": "a calculated one from the Alexandria database"}, "ground_state": {"method": "r²SCAN", "program": "dft", "energy_above_hull_meV_per_atom": 36, "magnetic_order": "none"}, "notes_on_the_results": {"notes": ["HSE06 puts the valence top at zone-boundary point k = (0.5, 0.5, 0), so the holes' masses may differ from these."]}, "run_times": {"this_property": ["r²SCAN single point with band energies, 2 runs (10 atoms, 60 k-points): 12 s (bands at 1 k-point) and 27 s (bands at 107 k-points) on 4 vCPUs (AMD EPYC).", "r²SCAN single point with band energies, 4 runs (10 atoms, 60 k-points): from 17 s (bands at 261 k-points) to 22 s (bands at 320 k-points) on 16 vCPUs (AMD EPYC), summing to 77 s.", "BoltzTraP2, band interpolation and Boltzmann transport (10 atoms, 4 bands, 604 irreducible k-points): 8 s on 4 vCPUs (AMD EPYC).", "Together these used 24 vCPU-minutes."]}}